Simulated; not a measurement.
{"title": "On fluorinated monoclinic HfO₂(-111), with 18.3 F per nm², SOCl₂ hands one Cl to one Hf atom, and leaves with one of the surface's halogen atoms", "sort": "barrier of a ligand exchange", "process": "A model of a step in thermal atomic layer etching. Materials and reagents are varied systematically, so this pair needn't be a known or workable etch.", "equation": "F* + SOCl₂ → Cl* + SOFCl", "notation": "A star marks what is bound to the surface. Each gas is the one written molecule, though some would condense or form dimers, as those of Al and Ga do strongly.", "surface": "fluorinated monoclinic HfO₂(-111), with 18.3 F per nm². The reacting atom is one of the top Hf atoms, chosen for its bonds to F. It starts with 5 F and 3 O as neighbours, of which 1 F is terminal. Only paths that hand the ligand to that atom were searched.", "series": [{"series": "On fluorides and fluorinated surfaces, SOCl₂ hands one Cl to a metal atom, and leaves with one of the surface's halogen atoms", "what_changes": "the surface", "here": "fluorinated monoclinic HfO₂(-111), with 18.3 F per nm²"}, {"series": "On fluorinated monoclinic HfO₂(-111), with 18.3 F per nm², a reagent hands one Cl to one Hf atom, and leaves with one of the surface's halogen atoms", "what_changes": "the reagent", "here": "SOCl₂"}], "method": {"slab": "The slab was cut from the bulk crystal, with 3 trilayers, of which the lowest is held. Some of the top layer's O were each exchanged for two F, at places that were sought with the learned potential PET-MAD and ranked in r²SCAN+rVV10. That layer is an oxyfluoride, with about a quarter of the F below the surface. Its back has the same ending, which is held too. For this record DFT relaxed all but the 48 held atoms of the slab's 132 (Hf₃₆O₄₈F₄₈), in a periodic cell of 11.87 by 12.09 Å at 114° (1.31 nm²) that is 27.5 Å high.", "dft": "Plane-wave PAW DFT, with a cutoff of 570 eV (around which the plane waves fade out), the Γ point alone, Gaussian smearing of 0.02 eV and a dipole correction. Each gas is one molecule in a box, at the same cutoff. Structures were converged on r²SCAN+rVV10's own forces, to 0.03 eV/Å unless a doubt says otherwise, by our optimiser, in which a learned potential only chooses the next point. Each energy is then a single point with a search for lower electronic states, magnetic ones included. The values in HSE06-D3(BJ), rev-vdW-DF2, RPBE and ωB97M-V are such single points on r²SCAN+rVV10's structures, and not those methods' own minima or saddles. RPBE has no dispersion term, so can put a state that dispersion binds, as it does a large adsorbed molecule, far too high.", "search": "Paths were searched with the potential PET-MAD (PET-MAD-S 1.6, learned from r²SCAN without spin), with D3(BJ) added. From 30 choices of reacting atoms it relaxed 207 poses with the bonds half made, tried to climb from 39 of them to saddles, and drove the bonds from 20 other starts, and found 18 paths, repeats included. The choices were of these sorts: S goes to a terminal F of the same Hf atom; S goes to a terminal F that isn't bonded to that Hf atom; S goes to a bridging F of the same Hf atom; S goes to a bridging F that isn't bonded to that Hf atom. 7 of the lowest paths were then tried in DFT. The record gives one that runs downhill from the gas if there is one, and otherwise the lowest, preferring those without side reactions. Each saddle has a negative curvature in DFT, and was followed down on both sides. A lower path, or another reaction altogether, may exist. Any barrier between the gas and the path's start wasn't searched for in DFT. Where a path's products lie above its saddle, it was ranked mostly by their energy in the potential. The potential also searched for deeper bound states, from about 30 starts in which the ligand had already passed. By the potential, none was deep enough for its rise to the products to exceed the path's largest.", "zero_point_terms": "They are harmonic, from the vibrations of 8 atoms at and around the reacting bonds, with all the others held.", "warnings": "The optimiser's points go through the program's interface for dynamics, which can warn of a trajectory's energy whenever the search jumps to an unrelated structure. A real change of electronic state at a given structure shows against its single point, and is then listed as a doubt."}, "known_errors": ["This sort missed our check against the temperatures at which chlorosilanes begin to exchange Cl for F on fluoride powders, which tests only an order. Over 14 cases, the path's highest point over the free reagent in r²SCAN+rVV10 put 16 of 22 like pairs (73%) in the measured order, where the mark was 75% and chance gives 50%. No other reagent or sort of surface was tested. Si(CH₃)₄, which doesn't react, lay above SiCl₄ on 5 of the 5 fluorides that have both values, where the mark was 5 of 6. No single step's measured barrier was found.", "A search with twice the effort and another seed led DFT to a highest saddle or a product over 0.1 eV lower in 8 of 28 repeated cases (by up to 1.19 eV), and to another sort of outcome in 3. On bare oxides alone, it found a lower one in 4 of 7. A finer k-mesh changed 14 cases' energies by 0.003 eV on average (0.4% of their mean size), and by at most 0.01.", "Molecules and crystals passed our check of the changes between like cases, against measured or tabulated enthalpies, which include the vibrations that these energies lack. r²SCAN+rVV10's mean errors, with their shares of the enthalpies' mean size, were 0.17 eV (5%) for 19 sublimations of halides, 0.10 eV (9%) for 13 gaseous dimers and adducts, 0.31 eV (33%) for 9 gas reactions that each exchange two to four F for Cl (half of it from InF₃ alone) and 0.33 eV (35%) for 4 reactions that form gaseous acetylacetonates. In the first two groups its values mostly lie above the enthalpies. On r²SCAN+rVV10's structures the four shares were 4, 8, 50 and 52% in HSE06-D3(BJ); 11, 10, 39 and 46% in rev-vdW-DF2; 43, 42, 41 and 53% in RPBE; 4, 5, 35 and 24% in ωB97M-V.", "Energies are electronic ones, extrapolated to no smearing, with no zero-point, thermal or entropy terms and no spin–orbit coupling. They hold for this slab and coverage, and the slab's size wasn't varied for this case."], "doubts": ["Some of these results are doubtful; see the notes after them."], "reacting_bonds": {"site_and_mechanism": "S goes to a bridging F that isn't bonded to that Hf atom", "bonds_to_form": ["Cl135–Hf112", "S133–F126"], "bonds_to_break": ["S133–Cl135"]}, "outcome": "One saddle was found on the path. The step's largest rise is from the adsorbed complex to the products apart.", "values": [{"quantity": "barrier", "definition": "The energy of the saddle less that of the adsorbed complex. The path itself starts 0.48 eV above the latter, and no barrier between those two was calculated.", "eV": {"r²SCAN+rVV10": 0.96, "HSE06-D3(BJ)": 0.98, "rev-vdW-DF2": 0.72, "RPBE": 0.51, "ωB97M-V": 1.07}, "agreement": "The slab's 4 methods with dispersion span 0.35 eV, or 36% of r²SCAN+rVV10's value.", "zero_point_term_to_add_eV": {"r²SCAN+rVV10": -0.03}}, {"quantity": "saddle's energy from the gas", "definition": "The energy of the saddle less that of the reactants apart. It's negative where the saddle lies below the gas's level.", "eV": {"r²SCAN+rVV10": 0.24, "HSE06-D3(BJ)": 0.15, "rev-vdW-DF2": 0.24, "RPBE": 0.95, "ωB97M-V": 0.22}, "agreement": "The slab's 4 methods with dispersion agree on the sign, and span 0.09 eV, or 38% of r²SCAN+rVV10's value. RPBE, without dispersion, has the same sign as r²SCAN+rVV10.", "zero_point_term_to_add_eV": {"r²SCAN+rVV10": 0.01}}, {"quantity": "reverse barrier", "definition": "The energy of the saddle less that of the path's end.", "eV": {"r²SCAN+rVV10": 0.06, "HSE06-D3(BJ)": 0.12, "rev-vdW-DF2": 0.01, "RPBE": 0.09, "ωB97M-V": 0.13}, "agreement": "The slab's 4 methods with dispersion span 0.12 eV.", "zero_point_term_to_add_eV": {"r²SCAN+rVV10": -0.01}}, {"quantity": "largest rise", "definition": "Each method's own largest rise from one state to a later one, between the reactants and the products, among the states that it calculated. In r²SCAN+rVV10 it's from the adsorbed complex to the products apart.", "eV": {"r²SCAN+rVV10": 1.12, "HSE06-D3(BJ)": 1.08, "rev-vdW-DF2": 0.93, "RPBE": 0.95, "ωB97M-V": 1.11}, "agreement": "The slab's 4 methods with dispersion span 0.19 eV, or 17% of r²SCAN+rVV10's value.", "zero_point_term_to_add_eV": {"r²SCAN+rVV10": -0.04}}, {"quantity": "adsorption energy", "definition": "The energy of the adsorbed complex less that of the reactants apart. It's negative where the gas binds, before it reacts. Only places near the reacting sites were searched.", "eV": {"r²SCAN+rVV10": -0.72, "HSE06-D3(BJ)": -0.83, "rev-vdW-DF2": -0.48, "RPBE": 0.44, "ωB97M-V": -0.84}, "agreement": "The slab's 4 methods with dispersion agree on the sign, and span 0.36 eV, or 50% of r²SCAN+rVV10's value. RPBE, without dispersion, has the opposite sign to r²SCAN+rVV10.", "zero_point_term_to_add_eV": {"r²SCAN+rVV10": 0.04}}, {"quantity": "reaction energy", "definition": "The energy of the products apart less that of the reactants apart. It's negative where the step releases energy. The surface after was relaxed from this path's end, and may not be in its lowest form.", "eV": {"r²SCAN+rVV10": 0.4, "HSE06-D3(BJ)": 0.26, "rev-vdW-DF2": 0.44, "RPBE": 0.54, "ωB97M-V": 0.27}, "agreement": "The slab's 4 methods with dispersion agree on the sign, and span 0.18 eV, or 45% of r²SCAN+rVV10's value. RPBE, without dispersion, has the same sign as r²SCAN+rVV10.", "zero_point_term_to_add_eV": {"r²SCAN+rVV10": 0.0}}, {"quantity": "reaction energy before anything leaves", "definition": "The energy of the path's end less that of the reactants apart.", "eV": {"r²SCAN+rVV10": 0.18, "HSE06-D3(BJ)": 0.04, "rev-vdW-DF2": 0.22, "RPBE": 0.86, "ωB97M-V": 0.09}, "agreement": "The slab's 4 methods with dispersion agree on the sign, and span 0.18 eV, or 100% of r²SCAN+rVV10's value. RPBE, without dispersion, has the same sign as r²SCAN+rVV10.", "zero_point_term_to_add_eV": {"r²SCAN+rVV10": 0.02}}, {"quantity": "desorption energy of what leaves", "definition": "The energy of the products apart less that of the path's end. It includes the surface's relaxation afterwards, and no barrier to it was searched for.", "eV": {"r²SCAN+rVV10": 0.21, "HSE06-D3(BJ)": 0.22, "rev-vdW-DF2": 0.22, "RPBE": -0.32, "ωB97M-V": 0.18}, "agreement": "The slab's 4 methods with dispersion agree on the sign, and span 0.04 eV, or 19% of r²SCAN+rVV10's value. RPBE, without dispersion, has the opposite sign to r²SCAN+rVV10.", "zero_point_term_to_add_eV": {"r²SCAN+rVV10": -0.01}}], "rate_constants": {"about": "log₁₀ of rates in s⁻¹ over one saddle at one site, by harmonic transition-state theory. Each takes its method's energies, and r²SCAN+rVV10's quantum vibrations of the atoms that the zero-point terms cover, with those under 50 cm⁻¹ raised to that. The spread is that of the methods with dispersion. It isn't the whole error, since tunnelling, other paths, anharmonic motion and the other atoms' entropy are left out. None is given where a barrier is too low for the theory, or from a molecule that the method binds by under 3kT. They haven't been checked against measurements, and aren't rates of growth or etching.", "tables": [{"of": "From the gas over the saddle. It's for a free site and an ideal gas at 1 Torr, and holds while adsorbed molecules mostly desorb again. None is given where they would mostly fill the site. The products lie above this saddle, so the whole step can be far slower.", "rates": [{"celsius": 150, "log10_per_second": {"r²SCAN+rVV10": -3.0, "HSE06-D3(BJ)": -1.9, "rev-vdW-DF2": -2.9, "RPBE": -11.4, "ωB97M-V": -2.7}, "spread_in_decades": 1.1}, {"celsius": 250, "log10_per_second": {"r²SCAN+rVV10": -2.2, "HSE06-D3(BJ)": -1.4, "rev-vdW-DF2": -2.2, "RPBE": -9.0, "ωB97M-V": -2.1}, "spread_in_decades": 0.8}, {"celsius": 350, "log10_per_second": {"r²SCAN+rVV10": -1.7, "HSE06-D3(BJ)": -1.0, "rev-vdW-DF2": -1.7, "RPBE": -7.4, "ωB97M-V": -1.6}, "spread_in_decades": 0.7}]}, {"of": "From the adsorbed complex over the saddle. The molecule can desorb instead, so this doesn't rank gases by how readily they react. The products lie above this saddle, so the whole step can be far slower.", "rates": [{"celsius": 150, "log10_per_second": {"r²SCAN+rVV10": 1.7, "HSE06-D3(BJ)": 1.5, "rev-vdW-DF2": 4.6, "RPBE": null, "ωB97M-V": 0.5}, "spread_in_decades": 4.1}, {"celsius": 250, "log10_per_second": {"r²SCAN+rVV10": 3.9, "HSE06-D3(BJ)": 3.7, "rev-vdW-DF2": 6.2, "RPBE": null, "ωB97M-V": 2.9}, "spread_in_decades": 3.3}, {"celsius": 350, "log10_per_second": {"r²SCAN+rVV10": 5.4, "HSE06-D3(BJ)": 5.3, "rev-vdW-DF2": 7.3, "RPBE": null, "ωB97M-V": 4.5}, "spread_in_decades": 2.8}]}, {"of": "Backwards from the path's end over the saddle. The molecule can desorb instead, so this doesn't rank gases by how readily they react.", "rates": [{"celsius": 150, "log10_per_second": {"r²SCAN+rVV10": 11.7, "HSE06-D3(BJ)": 11.1, "rev-vdW-DF2": null, "RPBE": null, "ωB97M-V": 10.8}}, {"celsius": 250, "log10_per_second": {"r²SCAN+rVV10": 11.9, "HSE06-D3(BJ)": 11.3, "rev-vdW-DF2": null, "RPBE": null, "ωB97M-V": 11.1}}, {"celsius": 350, "log10_per_second": {"r²SCAN+rVV10": 12.0, "HSE06-D3(BJ)": 11.5, "rev-vdW-DF2": null, "RPBE": null, "ωB97M-V": 11.3}}]}]}, "states": {"about": "All of these are r²SCAN+rVV10's, unless a key names another method. An atom's number is its place in the cell, and a bonded neighbour is any atom within about 1.3 times the sum of the covalent radii, which at a saddle can be a mere contact. Energies count from the surface before the step, with any arriving gas far away. An imaginary wavenumber is from DFT's curvature along a direction that the optimiser's model gave, so its size is a lower limit. Stiff vibrations are the harmonic ones above 1300 cm⁻¹, of the atoms around the reacting bonds alone. A slab's gap and edges are those of the whole thin slab at its k-points, surface states and underside included, so they aren't the material's own. Where a molecule has no bound empty level, its LUMO is a state of its box. The dipole is the whole cell's, and is positive where its positive end is on top.", "in_order": [{"state": "the surface before the step", "is": "a minimum", "bonded_neighbours_Å": {"Hf112": "F131 1.89, F102 2.18, F119 2.21, F122 2.32, F116 2.42, O109 2.02, O89 2.15, O86 2.17", "F126": "Hf105 2.00, Hf108 2.35"}, "bader_charges_e": {"Hf112": 2.82, "F126": -0.72}, "gap_eV": {"r²SCAN+rVV10": 5.26, "HSE06-D3(BJ)": 6.45}, "band_edges_from_the_vacuum_eV": {"r²SCAN+rVV10": {"highest_filled": -9.73, "lowest_empty": -4.48}, "HSE06-D3(BJ)": {"highest_filled": -10.62, "lowest_empty": -4.17}}, "dipole_e_Å": 0.02}, {"state": "the arriving gas", "is": "a molecule of SOCl₂", "lengths_Å": {"S133–Cl135": 2.09}, "bonded_neighbours_Å": {"S133": "O134 1.44, Cl135 2.09, Cl136 2.09", "Cl135": "S133 2.09"}, "bader_charges_e": {"S133": 1.76, "Cl135": -0.27}, "homo_lumo_gap_eV": {"r²SCAN+rVV10": 4.44, "HSE06-D3(BJ)": 5.38}}, {"state": "the adsorbed complex", "is": "a minimum off the path, the lowest that was found with the gas whole, which may lie at another site", "energy_eV": -0.72, "lengths_Å": {"S133–Cl135": 2.03, "O134–Hf105": 2.32, "S133–F128": 2.63}, "bonded_neighbours_Å": {"Hf105": "O111 1.96, O84 2.04, O93 2.27, O134 2.32, F126 2.05, F116 2.05, F96 2.13, F102 2.39", "F128": "Hf106 1.91", "S133": "O134 1.47, Cl135 2.03, Cl136 2.05", "O134": "S133 1.47, Hf105 2.32", "Cl135": "S133 2.03"}, "bader_charges_e": {"Hf105": 2.81, "F128": -0.69, "S133": 1.76, "O134": -1.32, "Cl135": -0.17, "sum over the atoms from the gas": 0.07}, "gap_eV": {"r²SCAN+rVV10": 4.57, "HSE06-D3(BJ)": 5.59}, "dipole_e_Å": 0.46, "other_bonds_since_the_reactants": "Hf105–O134 formed, and Hf106–F125 parted"}, {"state": "the path's start", "is": "a minimum", "energy_eV": -0.24, "lengths_Å": {"Cl135–Hf112": 2.7, "S133–F126": 2.89, "S133–Cl135": 2.32}, "other_bonds_since_the_reactants": "Hf99–F121, Hf103–F129 and Hf108–F131 formed, and O81–Hf108, O90–Hf108, F96–Hf108, Hf106–F125, Hf108–F126, Hf112–F131 and Hf114–F121 parted"}, {"state": "the saddle", "is": "a saddle", "energy_eV": 0.24, "lengths_Å": {"Cl135–Hf112": 2.45, "S133–F126": 2.18, "S133–Cl135": 2.95}, "angles_deg": {"S133–Cl135–Hf112": 105, "Cl135–S133–F126": 104}, "imaginary_wavenumber_per_cm": 76, "stiff_vibrations_per_cm": [1319], "bonded_neighbours_Å": {"Hf112": "O109 1.98, O86 2.07, O89 2.08, F116 2.29, F102 2.29, F119 2.31, F122 2.45, Cl135 2.45", "F126": "Hf105 2.04", "S133": "O134 1.42, Cl136 2.01", "Cl135": "Hf112 2.45"}, "bader_charges_e": {"Hf112": 2.73, "F126": -0.68, "S133": 1.98, "Cl135": -0.59}, "gap_eV": {"r²SCAN+rVV10": 2.05, "HSE06-D3(BJ)": 3.03}, "dipole_e_Å": 0.63, "other_bonds_since_the_reactants": "Hf99–F121, Hf103–F129, Hf108–F119 and Hf108–F131 formed, and O81–Hf108, O90–Hf108, F96–Hf108, Hf106–F125, Hf108–F126, Hf112–F131 and Hf114–F121 parted"}, {"state": "the path's end", "is": "a minimum", "energy_eV": 0.18, "lengths_Å": {"Cl135–Hf112": 2.4, "S133–F126": 1.97, "S133–Cl135": 3.34}, "stiff_vibrations_per_cm": [1332], "bonded_neighbours_Å": {"Hf112": "O109 1.98, O86 2.08, O89 2.09, F102 2.30, F116 2.30, F119 2.34, F122 2.43, Cl135 2.40", "F126": "S133 1.97, Hf105 2.12", "S133": "O134 1.42, F126 1.97, Cl136 2.01", "Cl135": "Hf112 2.40"}, "bader_charges_e": {"Hf112": 2.72, "F126": -0.67, "S133": 2.04, "Cl135": -0.62}, "gap_eV": {"r²SCAN+rVV10": 2.33, "HSE06-D3(BJ)": 3.42}, "dipole_e_Å": 0.65, "other_bonds_since_the_reactants": "Hf99–F121, Hf103–F129, Hf108–F119 and Hf108–F131 formed, and O81–Hf108, O90–Hf108, F96–Hf108, Hf106–F125, Hf108–F126, Hf112–F131 and Hf114–F121 parted"}, {"state": "the surface after the step", "is": "a minimum", "lengths_Å": {"Cl135–Hf112": 2.35}, "bonded_neighbours_Å": {"Hf112": "O109 1.99, O89 2.15, O86 2.20, F102 2.17, F119 2.19, F116 2.39, F122 2.41, Cl135 2.35", "Cl135": "Hf112 2.35"}, "bader_charges_e": {"Hf112": 2.73, "Cl135": -0.58}, "gap_eV": {"r²SCAN+rVV10": 4.02, "HSE06-D3(BJ)": 5.01}, "band_edges_from_the_vacuum_eV": {"r²SCAN+rVV10": {"highest_filled": -8.67, "lowest_empty": -4.65}, "HSE06-D3(BJ)": {"highest_filled": -9.35, "lowest_empty": -4.34}}, "dipole_e_Å": -0.09, "other_bonds_since_the_reactants": "Hf105–F131 and Hf108–F131 formed, and Hf106–F125 and Hf112–F131 parted"}, {"state": "the leaving gas", "is": "a molecule of SOClF", "lengths_Å": {"S133–F126": 1.61}, "stiff_vibrations_per_cm": [1303], "bonded_neighbours_Å": {"F126": "S133 1.61", "S133": "O134 1.43, F126 1.61, Cl136 2.09"}, "bader_charges_e": {"F126": -0.67, "S133": 2.22}, "homo_lumo_gap_eV": {"r²SCAN+rVV10": 5.14, "HSE06-D3(BJ)": 6.18}}]}, "structures": {"about": "Positions in Å of the reacting groups and the atoms that hold them, with the vacuum along +z. The minima and saddles are r²SCAN+rVV10's. The slab is periodic in its plane, so two bonded atoms may be printed a cell apart.", "the path's start": "Hf105 -1.08 7.08 14.60; Hf112 -1.39 3.39 14.89; F126 -0.30 6.90 16.37; S133 -1.24 5.46 18.69; O134 -1.22 5.07 20.07; Cl135 -1.46 3.43 17.59; Cl136 -3.07 6.24 18.25", "the saddle": "Hf105 -1.12 7.06 14.58; Hf112 -1.41 3.39 14.97; F126 -0.42 7.07 16.50; S133 -0.94 6.01 18.33; O134 -0.24 6.60 19.42; Cl135 -1.49 3.26 17.42; Cl136 -2.85 6.62 18.36", "the path's end": "Hf105 -1.12 7.04 14.55; Hf112 -1.41 3.40 14.99; F126 -0.39 7.01 16.54; S133 -0.60 6.54 18.44; O134 0.27 7.49 19.05; Cl135 -1.42 3.48 17.39; Cl136 -2.49 7.20 18.52"}, "notes_on_the_results": {"doubts": ["The path's start lies 0.48 eV above the adsorbed complex. No path up to it was converged, so a higher saddle may lie there.", "By the path's start, Hf103–F129 formed, and Hf106–F125 and Hf114–F121 parted too. The equation doesn't show that, and the energies include it.", "At the path's start F129 has already moved 1.7 Å, and bonded to a new metal atom. That move's saddle wasn't sought, and may be the higher one.", "In the adsorbed complex, from which the barrier counts, the gas is bonded to Hf105 and not to the reacting site. It binds there by 0.72 eV in r²SCAN+rVV10, so much of that value may be its release, and not the reaction's own barrier."]}, "run_times": ["search for a molecule's low forms with the learned potential OrbMol-v2, 2 runs (4 atoms): 10 to 12 s each on 8 vCPUs (AMD EPYC).", "search for the step's paths with the learned potential PET-MAD and D3(BJ) (136 atoms): 12,324 s on 16 vCPUs (AMD EPYC).", "r²SCAN+rVV10 relaxation, with the learned potential PET-MAD choosing the steps, 10 runs (132 to 136 atoms): 49 to 236 s each on 16 vCPUs (AMD EPYC, Intel Xeon).", "r²SCAN+rVV10 single point, with a search for lower electronic states, 13 runs (132 to 136 atoms): 105 to 684 s each on 16 vCPUs (AMD EPYC, Intel Xeon).", "r²SCAN+rVV10 relaxation of a molecule in the DFT code, with the learned potential PET-MAD choosing the steps, 3 runs (4 atoms): 16 to 70 s each on 8 vCPUs (AMD EPYC, Intel Xeon).", "r²SCAN+rVV10 single point of a molecule in the DFT code, with a search for lower electronic states, 5 runs (4 atoms): 19 to 64 s each on 8 vCPUs (AMD EPYC, Intel Xeon).", "r²SCAN+rVV10 search for saddles and their ends in the DFT code, with the learned potential PET-MAD choosing the steps (136 atoms): 5,997 s on 16 vCPUs (AMD EPYC).", "rev-vdW-DF2 single point of a molecule in the DFT code, with a search for lower electronic states, 4 runs (4 atoms): 14 to 41 s each on 8 vCPUs (AMD EPYC).", "RPBE single point of a molecule in the DFT code, with a search for lower electronic states, 4 runs (4 atoms): 9 to 23 s each on 8 vCPUs (AMD EPYC).", "HSE06-D3(BJ) single point of a molecule in the DFT code, with a search for lower electronic states, 4 runs (4 atoms): 22 to 52 s each on 8 vCPUs (AMD EPYC).", "ωB97M-V single point of a molecule in the DFT code, with a search for lower electronic states, 4 runs (4 atoms): 43 to 164 s each on 8 vCPUs (AMD EPYC).", "rev-vdW-DF2 single point, with a search for lower electronic states, 3 runs (132 atoms): 56 to 74 s each on 16 vCPUs (AMD EPYC).", "RPBE single point, with a search for lower electronic states, 3 runs (132 atoms): 46 to 64 s each on 16 vCPUs (AMD EPYC).", "HSE06-D3(BJ) single point, with a search for lower electronic states, 2 runs (132 atoms): 24 to 28 s each on one H200.", "ωB97M-V single point, with a search for lower electronic states, 2 runs (132 atoms): 51 to 54 s each on one H200.", "rev-vdW-DF2 single points on 4 structures in the DFT code, with a search for lower electronic states (136 atoms): 550 s on 16 vCPUs (Intel Xeon).", "RPBE single points on 4 structures in the DFT code, with a search for lower electronic states (136 atoms): 279 s on 16 vCPUs (Intel Xeon).", "HSE06-D3(BJ) single points on 4 structures in the DFT code, with a search for lower electronic states (136 atoms): 2,249 s on 16 vCPUs (AMD EPYC).", "ωB97M-V single points on 4 structures in the DFT code, with a search for lower electronic states (136 atoms): 19,673 s on 16 vCPUs (Intel Xeon).", "r²SCAN+rVV10 force constants by finite differences in the DFT code, 5 runs (132 to 136 atoms): 237 to 1,094 s each on 16 vCPUs (AMD EPYC, Intel Xeon).", "r²SCAN+rVV10 force constants by finite differences in the DFT code, 2 runs (4 atoms): 74 to 127 s each on 8 vCPUs (AMD EPYC).", "search for bound states with the learned potential PET-MAD and D3(BJ) (136 atoms): 289 s on 16 vCPUs (Intel Xeon).", "search for low forms with the learned potential PET-MAD and D3(BJ) (132 atoms): 1,632 s on 16 vCPUs (AMD EPYC).", "HSE06-D3(BJ) single point, with a search for lower electronic states (132 atoms): 23 s on one H100.", "ωB97M-V single point, with a search for lower electronic states (132 atoms): 61 s on one H100.", "r²SCAN+rVV10 relaxation of a molecule in the DFT code, with the learned potential OrbMol-v2 choosing the steps, 2 runs (4 atoms): 31 to 32 s each on 16 vCPUs (AMD EPYC)."]}